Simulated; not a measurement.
{"material": "Rh(001) on Ga₂O₃(11−20) (corundum structure)", "family": "metal films on oxides and halides", "design": {"metal": "Rh(001)", "substrate": "alpha-Ga2O3(11-20)"}, "interface": "Rh(001) on Ga₂O₃(11−20) (corundum structure)", "metal_structure": "fcc", "model": "A clean film on a clean face, at 0 K. It is strained to a common cell with at least six of its atoms to a layer, and never to a smaller one or a multiple of that, even where the two lattices match, so it usually meets the face at many different sites. The work of adhesion is the work to part them, or twice the metal's surface energy if that is less. The contact angle follows from it by the Young–Dupré equation.", "method": "r²SCAN+rVV10 with PAW at 450 eV, in the DFT code. The learned potential PET-MAD searched for the face's reconstruction and the film's placing, and DFT relaxed the lowest that it found, with the ceramic's lower half held and the film's outer layers rigid. There is no dipole correction. Each material's crystal and surface energy, and an insulator's band edges, were calculated once beforehand, and aren't among this design's timed runs.", "check_against_measurements": {"summary": "The work of adhesion was compared with published wetting, mostly read at second hand (Harding 1970, Ogino 1973, Li 1992, Gladkikh 2015, and others). Nearly all is of liquid drops, whose works were divided by 0.78, the median ratio of the liquids' measured tensions to the calculated surface energies. On 46 pairs, changes were 0.73 J/m² off, against 0.84 for predicting none, but changes of substrate alone were no better than predicting none, and Fe, Co and Ni on silica came out about 1 J/m² too low. So the least change is supported only for a change of metal. A single contact angle, fitted to all pairs, does better, at 0.60. Pairs that reacted in the laboratory were left out, though some are allowed here, such as Ti on MgO. The angle was not scored, and the height and the barrier are unchecked. Three pairs that were found later, on Y₂O₃ and BaTiO₃, were missed by 0.4 to 0.6 J/m², and leave those figures nearly as they are. Only 16 of the listed crystals were compared, so the rest are unchecked, as are films of Sb, Bi and compounds.", "properties": {"work of adhesion": {"bar": "missed, with an error in a change of 0.73 J/m² where at most 0.45 was allowed, and 73% of signs right where 80% were needed", "least_change_taken_as_resolved": "0.8 J/m²"}}, "failed": {"a work of adhesion's change between two substrates": "an error in a change of 0.68 J/m², against a bar of 0.45 and 0.60 for predicting no change"}}, "work_of_adhesion_J_per_m2": 1.93, "work_to_part_J_per_m2": 1.93, "work_to_part_before_sides_relax_J_per_m2": 2.98, "work_to_part_by_PET_MAD_J_per_m2": 1.28, "contact_angle_degrees": 112, "metal_surface_energy_J_per_m2": 3.08, "ceramic_surface_energy_mean_of_both_faces_J_per_m2": 1.89, "first_layer_above_highest_ceramic_atom_angstrom": 1.68, "first_layer_to_nearest_ceramic_atom": {"Rh–O": {"least_angstrom": 2.07, "mean_angstrom": 2.37}, "Rh–Ga": {"least_angstrom": 2.44, "mean_angstrom": 2.84}}, "area_angstrom2": 77.0, "film_principal_strains": [0.0211, -0.0448], "angle_as_laid_between_film_shortest_in_plane_bond_and_face_shortest_repeat_degrees": 14.9, "k_mesh": [3, 3, 1], "electron_barrier_with_HSE06_edges_eV": 1.15, "ceramic_HSE06_gap_on_its_mesh_eV": 4.76, "barrier_range_over_the_middle_atoms_eV": 0.4, "barrier_definition": "The bulk's HSE06 conduction edge, lined up on the electrostatic potential at the slab's middle atoms, less the slab's r²SCAN+rVV10 Fermi level. The range is the span of those atoms' line-ups. That span is between single sites of a thin, relaxed slab, and isn't the mean's error. In 101 test designs the innermost atoms alone moved the mean by at most about 0.25 eV.", "bulk_HSE06_and_r2SCAN_edges_seconds_on_16_CPUs": 32, "structure_relaxed_by_PET_MAD": {"cell_angstrom": [[-6.801, 5.29, 0.0], [-7.752, -5.29, 0.0], [0.0, 0.0, 27.827]], "elements": ["O", "O", "O", "O", "O", "O", "Ga", "Ga", "Ga", "Ga", "Ga", "Ga", "Ga", "Ga", "O", "O", "O", "O", "O", "O", "O", "O", "O", "O", "O", "O", "Ga", "Ga", "Ga", "Ga", "Ga", "Ga", "Ga", "Ga", "O", "O", "O", "O", "O", "O", "O", "O", "O", "O", "O", "O", "Ga", "Ga", "Ga", "Ga", "Ga", "Ga", "Ga", "Ga", "O", "O", "O", "O", "O", "O", "O", "O", "O", "O", "O", "O", "Ga", "Ga", "Ga", "Ga", "Ga", "Ga", "Ga", "Ga", "O", "O", "O", "O", "O", "O", "Rh", "Rh", "Rh", "Rh", "Rh", "Rh", "Rh", "Rh", "Rh", "Rh", "Rh", "Rh", "Rh", "Rh", "Rh", "Rh", "Rh", "Rh", "Rh", "Rh", "Rh", "Rh", "Rh", "Rh", "Rh", "Rh", "Rh", "Rh", "Rh", "Rh", "Rh", "Rh", "Rh", "Rh", "Rh", "Rh", "Rh", "Rh", "Rh", "Rh", "Rh", "Rh", "Rh", "Rh"], "positions_angstrom": [[-2.686, 0.122, 5.504], [-9.963, 0.122, 5.504], [-4.162, 2.652, 5.604], [-4.638, -2.638, 5.604], [-6.798, 3.568, 5.5], [-7.274, -1.722, 5.5], [-2.669, 1.766, 6.456], [-9.946, 1.766, 6.456], [-8.388, -0.619, 6.34], [-1.111, -0.619, 6.34], [-11.469, -0.894, 6.15], [-4.193, -0.894, 6.15], [-6.005, 2.159, 6.355], [-6.481, -3.13, 6.355], [-10.149, -1.77, 7.215], [-2.872, -1.77, 7.215], [-8.414, -3.926, 6.819], [-7.938, 1.364, 6.819], [-5.316, 0.319, 6.999], [-12.593, 0.319, 6.999], [-5.347, 2.706, 8.026], [-5.823, -2.584, 8.026], [-8.029, -0.769, 8.222], [-7.554, 4.52, 8.222], [-2.886, 0.899, 8.183], [-10.162, 0.899, 8.183], [-5.84, 4.209, 8.942], [-6.316, -1.08, 8.942], [-4.634, 1.17, 8.854], [-11.911, 1.17, 8.854], [-8.69, -4.136, 8.789], [-8.215, 1.153, 8.789], [-9.929, -1.094, 8.963], [-2.652, -1.094, 8.963], [-11.702, -0.803, 9.644], [-4.425, -0.803, 9.644], [-6.49, 0.803, 9.644], [-6.966, -4.486, 9.644], [-9.334, -2.645, 9.865], [-8.858, 2.645, 9.865], [-1.835, -0.002, 10.481], [-9.103, -0.014, 10.462], [-4.208, 1.855, 10.678], [-11.479, 1.835, 10.687], [-6.249, 3.443, 10.711], [-6.71, -1.893, 10.671], [-2.458, 1.539, 11.383], [-9.72, 1.536, 11.351], [-8.426, -1.555, 11.371], [-7.963, 3.809, 11.461], [-12.114, -1.518, 11.383], [-4.868, -1.529, 11.372], [-6.066, 1.528, 11.421], [-6.502, -3.824, 11.442], [-10.381, -1.877, 12.136], [-3.124, -1.786, 12.137], [-8.264, -3.477, 12.128], [-7.836, 1.934, 12.153], [-5.553, -0.034, 12.286], [-12.752, -0.073, 12.39], [-5.229, 2.607, 13.086], [-5.673, -2.603, 13.104], [-8.121, -0.858, 13.124], [-7.635, 4.515, 13.299], [-2.796, 0.917, 13.286], [-10.073, 0.883, 13.223], [-13.488, -1.078, 14.001], [-6.336, -0.893, 13.813], [-4.375, 1.501, 14.352], [-11.75, 1.359, 14.313], [-8.588, -4.118, 13.857], [-8.38, 1.48, 13.886], [-9.892, -1.132, 13.799], [-2.879, -0.96, 13.798], [-11.518, -0.705, 14.64], [-4.57, -0.456, 14.615], [-6.904, 0.788, 14.703], [-6.88, -4.525, 14.646], [-9.13, -2.6, 14.879], [-9.161, 2.89, 14.899], [-12.698, 2.742, 16.656], [-10.263, 1.788, 16.404], [-7.52, 0.808, 16.659], [-11.719, 5.082, 16.682], [-16.23, 1.305, 16.544], [-13.649, 0.369, 16.671], [-10.984, -0.657, 16.639], [-15.167, 3.688, 16.591], [-9.152, 4.15, 16.677], [-14.302, -2.083, 16.539], [-18.687, 2.241, 16.652], [-13.534, 4.407, 18.513], [-10.941, 3.432, 18.548], [-8.355, 2.458, 18.511], [-5.791, 1.504, 18.539], [-16.969, 2.989, 18.542], [-14.39, 2.012, 18.545], [-11.761, 1.043, 18.479], [-9.254, 0.08, 18.462], [-17.759, 0.535, 18.507], [-15.263, -0.397, 18.516], [-12.75, -1.337, 18.521], [-12.661, 2.727, 20.433], [-10.102, 1.766, 20.433], [-7.542, 0.804, 20.433], [-11.784, 5.132, 20.433], [-16.099, 1.285, 20.433], [-13.539, 0.323, 20.433], [-10.979, -0.639, 20.433], [-15.221, 3.689, 20.433], [-9.224, 4.17, 20.433], [-14.417, -2.081, 20.433], [-18.658, 2.246, 20.433], [-13.502, 4.41, 22.327], [-10.942, 3.449, 22.327], [-8.383, 2.487, 22.327], [-5.823, 1.525, 22.327], [-16.94, 2.968, 22.327], [-14.38, 2.006, 22.327], [-11.82, 1.044, 22.327], [-9.261, 0.082, 22.327], [-17.817, 0.563, 22.327], [-15.258, -0.398, 22.327], [-12.698, -1.36, 22.327]]}, "structure_relaxed_by_DFT": {"cell_angstrom": [[-6.801, 5.29, 0.0], [-7.752, -5.29, 0.0], [0.0, 0.0, 27.827]], "elements": ["O", "O", "O", "O", "O", "O", "Ga", "Ga", "Ga", "Ga", "Ga", "Ga", "Ga", "Ga", "O", "O", "O", "O", "O", "O", "O", "O", "O", "O", "O", "O", "Ga", "Ga", "Ga", "Ga", "Ga", "Ga", "Ga", "Ga", "O", "O", "O", "O", "O", "O", "O", "O", "O", "O", "O", "O", "Ga", "Ga", "Ga", "Ga", "Ga", "Ga", "Ga", "Ga", "O", "O", "O", "O", "O", "O", "O", "O", "O", "O", "O", "O", "Ga", "Ga", "Ga", "Ga", "Ga", "Ga", "Ga", "Ga", "O", "O", "O", "O", "O", "O", "Rh", "Rh", "Rh", "Rh", "Rh", "Rh", "Rh", "Rh", "Rh", "Rh", "Rh", "Rh", "Rh", "Rh", "Rh", "Rh", "Rh", "Rh", "Rh", "Rh", "Rh", "Rh", "Rh", "Rh", "Rh", "Rh", "Rh", "Rh", "Rh", "Rh", "Rh", "Rh", "Rh", "Rh", "Rh", "Rh", "Rh", "Rh", "Rh", "Rh", "Rh", "Rh", "Rh", "Rh"], "positions_angstrom": [[-2.686, 0.122, 5.504], [-9.963, 0.122, 5.504], [-4.162, 2.652, 5.604], [-4.638, -2.638, 5.604], [-6.798, 3.568, 5.5], [-7.274, -1.722, 5.5], [-2.669, 1.766, 6.456], [-9.946, 1.766, 6.456], [-8.388, -0.619, 6.34], [-1.111, -0.619, 6.34], [-11.469, -0.894, 6.15], [-4.193, -0.894, 6.15], [-6.005, 2.159, 6.355], [-6.481, -3.13, 6.355], [-10.149, -1.77, 7.215], [-2.872, -1.77, 7.215], [-8.414, -3.926, 6.819], [-7.938, 1.364, 6.819], [-5.316, 0.319, 6.999], [-12.593, 0.319, 6.999], [-5.347, 2.706, 8.026], [-5.823, -2.584, 8.026], [-8.029, -0.769, 8.222], [-7.554, 4.52, 8.222], [-2.886, 0.899, 8.183], [-10.162, 0.899, 8.183], [-5.84, 4.209, 8.942], [-6.316, -1.08, 8.942], [-4.634, 1.17, 8.854], [-11.911, 1.17, 8.854], [-8.69, -4.136, 8.789], [-8.215, 1.153, 8.789], [-9.929, -1.094, 8.963], [-2.652, -1.094, 8.963], [-11.702, -0.803, 9.644], [-4.425, -0.803, 9.644], [-6.49, 0.803, 9.644], [-6.966, -4.486, 9.644], [-9.334, -2.645, 9.865], [-8.858, 2.645, 9.865], [-1.832, 0.003, 10.451], [-9.098, -0.008, 10.438], [-4.206, 1.852, 10.649], [-11.473, 1.836, 10.656], [-6.254, 3.444, 10.678], [-6.717, -1.888, 10.645], [-2.466, 1.535, 11.382], [-9.723, 1.534, 11.353], [-8.425, -1.554, 11.369], [-7.956, 3.81, 11.448], [-12.126, -1.521, 11.402], [-4.87, -1.538, 11.374], [-6.06, 1.535, 11.427], [-6.493, -3.819, 11.454], [-10.374, -1.87, 12.108], [-3.117, -1.788, 12.105], [-8.268, -3.469, 12.101], [-7.834, 1.929, 12.129], [-5.558, -0.037, 12.262], [-12.761, -0.069, 12.368], [-5.215, 2.622, 13.014], [-5.669, -2.613, 13.027], [-8.122, -0.848, 13.115], [-7.641, 4.513, 13.255], [-2.801, 0.915, 13.238], [-10.068, 0.88, 13.187], [-13.518, -1.107, 14.038], [-6.328, -0.922, 13.794], [-4.424, 1.464, 14.3], [-11.746, 1.357, 14.281], [-8.596, -4.131, 13.824], [-8.36, 1.43, 13.859], [-9.904, -1.145, 13.784], [-2.845, -0.966, 13.77], [-11.535, -0.699, 14.584], [-4.548, -0.503, 14.546], [-6.813, 0.813, 14.621], [-6.884, -4.501, 14.577], [-9.138, -2.612, 14.843], [-9.152, 2.858, 14.856], [-12.668, 2.755, 16.572], [-10.192, 1.77, 16.363], [-7.489, 0.818, 16.576], [-11.732, 5.118, 16.608], [-16.158, 1.308, 16.508], [-13.602, 0.365, 16.602], [-10.984, -0.631, 16.587], [-15.176, 3.741, 16.494], [-9.161, 4.18, 16.58], [-14.303, -2.06, 16.474], [-18.659, 2.254, 16.585], [-13.51, 4.419, 18.441], [-10.926, 3.451, 18.464], [-8.343, 2.487, 18.44], [-5.787, 1.527, 18.451], [-16.942, 3.001, 18.461], [-14.368, 2.03, 18.464], [-11.757, 1.063, 18.423], [-9.237, 0.099, 18.405], [-17.766, 0.56, 18.44], [-15.26, -0.376, 18.436], [-12.725, -1.322, 18.438], [-12.645, 2.743, 20.361], [-10.086, 1.781, 20.361], [-7.526, 0.819, 20.361], [-11.768, 5.147, 20.361], [-16.083, 1.3, 20.361], [-13.523, 0.338, 20.361], [-10.963, -0.624, 20.361], [-15.205, 3.704, 20.361], [-9.208, 4.185, 20.361], [-14.401, -2.066, 20.361], [-18.642, 2.262, 20.361], [-13.486, 4.426, 22.256], [-10.927, 3.464, 22.256], [-8.367, 2.502, 22.256], [-5.807, 1.54, 22.256], [-16.924, 2.983, 22.256], [-14.364, 2.021, 22.256], [-11.804, 1.06, 22.256], [-9.245, 0.098, 22.256], [-17.801, 0.579, 22.256], [-15.242, -0.383, 22.256], [-12.682, -1.345, 22.256]]}, "notes_on_the_results": {"warnings": ["Relaxed from where they part, the two sides would give 2.00 J/m². The work to part is less, since a side lies lower when it's relaxed as it was first made."]}, "run_times": ["search of a film's placings with PET-MAD (124 atoms): 184 s on 16 vCPUs (AMD EPYC).", "r²SCAN+rVV10 relaxation of a slab, 5 runs (44 to 124 atoms): 23 to 540 s each on 16 vCPUs (AMD EPYC, Intel Xeon).", "r²SCAN+rVV10 levels of a slab (124 atoms): 75 s on 16 vCPUs (AMD EPYC)."]}